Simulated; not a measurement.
{"formula": "CuAl3P2Se2", "space_group": "P-4m2", "property": "surface energy and band edges", "of": {"face": "(0 0 1)", "termination": "half a plane of Cu, with Se at 1.41 Å beneath it as cut"}, "method": {"name": "r²SCAN on a slab, with HSE06 for the band edges that are marked so", "program": "dft", "known_error": "In our tests on ten faces, ionisation energies were on average 0.4 eV off in HSE06 and 0.8 in r²SCAN, and up to 1.1 and 1.7 too low (MgO), and seven faces' affinities 0.3 and 0.4 eV off on average, and up to 0.9 and 1.2; the surface energy is untested."}, "notes": ["The cut leaves half of one plane on each side, and a face that ends in a whole plane can have very different values.", "The cut breaks 13.2 Cu–Se (2.40 Å) bonds per nm², for the two new faces together.", "The slab is bare and stoichiometric. A learned potential (PET-OMat) chose its cut and starting positions, from which r²SCAN relaxed it, with its middle held. A reconstruction may have been missed.", "The remaining notes are on the crystal's structure and ground state.", "r²SCAN puts Cu's and Ag's filled d levels too high, so such a compound's gap is typically 0.6 to 1.1 eV too narrow, and can close."], "caution": "Some of these results are doubtful; see the notes after them.", "values": {"surface_energy_J_per_m2": 0.34, "ionisation_energy_eV": 4.82, "electron_affinity_eV": 3.62, "ionisation_energy_hse06_eV": 5.42, "electron_affinity_hse06_eV": 3.51, "gap_at_face_eV": 1.2, "tensile_surface_stress_averaged_over_directions_N_per_m": -0.1, "outer_atoms_move_out_from_slab_middle_A": {"Cu": -1.21}}, "structure": {"cell": {"a": 3.891, "c": 11.126}, "sites": [["Cu", "1a", 0, 0, 0], ["Al", "1d", 0, 0, 0.5], ["Al", "2f", 0.5, 0.5, 0.2558], ["P", "2g", 0, 0.5, 0.3773], ["Se", "2g", 0, 0.5, 0.8731]], "relaxed_in": "r²SCAN", "starting_structure": "a calculated one, made by putting other elements into a structure from the Materials Project or the Crystallography Open Database and relaxing it with the learned potential PET-OMat", "slab": {"atoms": 32, "thickness_A": 22.3, "surface_cell": {"a": 5.5, "b": 5.5, "gamma": 90.0}}}, "ground_state": {"method": "r²SCAN", "program": "dft", "energy_above_hull_meV_per_atom": 6, "magnetic_order": "none"}, "notes_on_the_results": {"notes": ["Relaxing moves Cu atoms by up to 1.2 Å, so the values are of a face that has rearranged, and may no longer end as it was cut."]}, "run_times": {"this_property": ["The learned potential PET-OMat, first guess at the structure, which DFT may not use (8 atoms): 9 s on 4 vCPUs (AMD EPYC).", "The learned potential PET-OMat, screening and relaxations of candidate slabs, 2 runs (at most 128 atoms): 32 s (1 face) and 3.5 min (14 faces) on 16 vCPUs (Intel Xeon).", "r²SCAN relaxation in a fixed cell (16 atoms, 9 k-points, cell with vacuum, 4 steps): 10 s on 4 vCPUs (AMD EPYC).", "r²SCAN relaxation in a fixed cell, 3 runs (cell with vacuum): from 14 s (32 atoms, 9 k-points, 4 steps) to 98 s (72 atoms, 8 k-points, 6 steps) on 16 vCPUs (AMD EPYC), summing to 2.8 min.", "r²SCAN single point, 5 runs: from 8 s (16 atoms, 48 k-points) to 28 s (32 atoms, 16 k-points, cell with vacuum) on 4 vCPUs (AMD EPYC), summing to 79 s.", "r²SCAN single point, 3 runs (cell with vacuum): from 26 s (48 atoms, 6 k-points) to 67 s (72 atoms, 12 k-points) on 16 vCPUs (AMD EPYC), summing to 2.0 min.", "r²SCAN single point with band energies, 2 runs (cell with vacuum): 20 s (32 atoms, 16 k-points, bands at 17 k-points) and 2.2 min (72 atoms, 12 k-points, bands at 18 k-points) on 16 vCPUs (AMD EPYC).", "r²SCAN single point with band energies, 2 runs (8 atoms, bands at 1 k-point): 8 s (147 k-points) and 8 s (50 k-points) on 4 vCPUs (AMD EPYC).", "HSE06 single point with band energies (8 atoms, 147 k-points, bands at 3 k-points): 32 s on 16 vCPUs (AMD EPYC).", "HSE06 single point, 2 runs (cell with vacuum): 54 s (16 atoms, 9 k-points) and 1.8 h (48 atoms, 6 k-points) on 16 vCPUs (AMD EPYC).", "Together these used 32 vCPU-hours.", "These runs were for 2 cuts of its faces together."]}}